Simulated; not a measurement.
{"material": "amorphous Ge₅₀Te₅₀", "family": "selector and phase-change alloys", "design": {"base": "Ge", "second": "Te", "second_percent": 50, "third": null, "third_percent": 0, "fourth": null, "fourth_percent": 0}, "nominal_atomic_percent": {"Ge": 50.0, "Te": 50.0}, "method": "One cell of this glass, which learned potentials quenched from the melt and DFT then relaxed. One cell's values scatter about the glass's. The melts were cooled under a load, which was chosen to bring six trial glasses near their measured densities. So fast a quench leaves more disorder than a real glass has, and the composition may really crystallise or unmix. VASP then calculated the cells in r²SCAN+rVV10 at one k-point, without spin. A learned potential proposes how the ions follow a strain or a field, and directions in which it slides are pinned. That can leave one cell's modulus a fifth too high. The moduli are Voigt's averages, an upper bound. Neighbours are counted within 0.4 Å of the sum of their covalent radii but not across four-membered rings, and their means are over the atoms. The mean bond length averages each kind of bond's median. The formation energy is from the elements' crystals and molecules, with no correction. The electrons' responses are plain r²SCAN's. The spectrum is of independent electrons on a finer mesh, with the empty bands raised by HSE06's shift. Tauc's line is fitted where α is 100,000 to 400,000 per cm. The index is at 1550 nm, from that spectrum alone. The index leaves out the defects' absorption, below the Tauc gap or under 0.25 eV in r²SCAN. A nearly gapless cell's index can be a fifth from the others'.", "check_against_measurements": {"summary": "Against measurements on chalcogenide films and glasses, this method's mean error, and its root-mean-square error in a change, were: density 3% low and 4% (32 cases, and 1 with no value); Young's modulus 14% low and 20% (32 cases); index 7% high and 11% (18 cases); dielectric constant κ 4% high and 24% (8 cases, and 2 with no value); Tauc gap 22% low and 29% (27 cases). Over amorphous materials of all sorts, they were 1% high and 2% for 50 bond lengths, and 1% high and 13% for 53 coordination numbers. Between like materials the Tauc gap did no better than predicting no change. There were too few cases to judge dielectric constant κ. No formation energy or thermal conductivity was compared.", "properties": {"density": {"bar": "met", "least_change_taken_as_resolved": "10%"}, "Young's modulus": {"bar": "missed, with an error in a change of 20%, against a bar of 13% and 44% for predicting no change", "least_change_taken_as_resolved": "22%"}, "refractive index": {"bar": "missed, with an error in a change of 11%, against a bar of 3.5% and 22% for predicting no change", "least_change_taken_as_resolved": "13%"}, "mean bond length": {"bar": "missed, with an error in a change of 2.7% among films, against a bar of 2% and 22% for predicting no change", "least_change_taken_as_resolved": "4%"}, "mean coordination number": {"bar": "missed, with an error in a change of 13% (15% among films), against a bar of 10% and 69% for predicting no change", "least_change_taken_as_resolved": "17%"}}, "failed": {"Tauc gap, between like materials": "an error in a change of 29%, against a bar of 9% and 24% for predicting no change"}}, "atoms_in_the_cell": {"Ge": 50, "Te": 50}, "density_g_per_cm3": 5.519, "youngs_modulus_gpa": 32.308, "mean_coordination": 3.08, "mean_bond_length_angstrom": 2.692, "formation_energy_ev_per_atom": 0.065, "bulk_modulus_gpa": 23.549, "shear_modulus_gpa": 12.706, "failures": [], "structure_from_the_learned_potential": {"cubic_cell_side_angstrom": 14.414, "positions_angstrom": {"Ge": [[3.592, 6.899, 13.382], [1.636, 4.534, 0.35], [5.715, 5.317, 8.63], [10.095, 13.683, 5.462], [12.014, 10.259, 1.945], [9.152, 1.341, 4.272], [5.809, 11.799, 1.394], [9.27, 9.701, 11.483], [6.237, 3.741, 14.187], [3.049, 8.328, 7.559], [1.338, 10.025, 11.897], [10.797, 6.558, 1.648], [13.862, 1.969, 0.921], [0.977, 4.974, 6.273], [2.772, 12.517, 6.948], [8.22, 0.723, 8.844], [6.12, 12.448, 4.329], [14.38, 1.163, 11.108], [3.305, 7.348, 1.452], [11.637, 9.599, 10.553], [3.553, 12.823, 9.351], [7.326, 8.452, 10.237], [9.44, 4.123, 6.805], [3.135, 10.316, 4.056], [4.015, 7.001, 9.418], [11.875, 12.942, 9.854], [1.814, 3.314, 8.075], [9.531, 9.331, 13.976], [7.078, 4.102, 10.432], [5.246, 0.246, 12.185], [7.695, 5.913, 7.231], [8.631, 3.178, 0.949], [8.605, 9.406, 3.161], [4.601, 6.149, 4.859], [7.071, 0.196, 3.45], [14.382, 7.214, 8.854], [0.779, 7.907, 1.422], [2.355, 6.972, 5.593], [6.587, 12.487, 11.769], [7.044, 13.131, 7.797], [9.917, 6.226, 10.632], [3.397, 12.521, 0.999], [14.125, 11.856, 2.313], [13.794, 11.407, 6.85], [11.243, 13.681, 13.728], [11.418, 4.799, 3.692], [5.193, 1.732, 0.903], [0.467, 3.317, 4.455], [13.598, 0.997, 7.158], [11.84, 3.159, 1.754]], "Te": [[14.226, 5.465, 2.285], [12.671, 7.184, 10.797], [8.725, 4.295, 3.434], [1.638, 2.013, 2.358], [4.917, 9.163, 2.508], [9.262, 7.68, 8.396], [1.564, 10.659, 0.387], [1.098, 9.595, 8.787], [1.833, 5.619, 9.888], [4.408, 10.291, 6.433], [10.655, 0.188, 7.877], [7.403, 6.269, 11.972], [2.55, 12.456, 11.697], [11.515, 10.496, 8.065], [9.633, 3.759, 9.52], [9.615, 11.378, 1.275], [4.403, 5.17, 2.44], [11.144, 8.723, 3.918], [13.064, 11.202, 12.018], [10.664, 4.455, 14.079], [7.632, 2.108, 6.555], [14.388, 13.323, 8.793], [8.249, 7.56, 1.076], [0.97, 8.899, 4.386], [4.992, 14.002, 6.334], [1.64, 1.32, 6.033], [2.971, 0.583, 14.365], [10.323, 1.003, 1.517], [0.997, 6.895, 13.228], [4.485, 0.838, 9.706], [5.884, 11.342, 9.426], [4.037, 4.449, 12.544], [9.202, 12.332, 11.356], [2.614, 12.865, 3.519], [13.226, 6.423, 6.667], [4.25, 8.637, 11.468], [6.206, 10.527, 13.485], [11.71, 0.879, 11.581], [13.814, 13.796, 0.299], [14.279, 3.251, 13.104], [8.29, 11.64, 5.932], [13.665, 2.958, 9.135], [12.421, 2.461, 4.868], [7.316, 2.09, 12.293], [5.071, 1.91, 3.487], [12.452, 12.764, 4.782], [7.026, 14.216, 0.772], [12.039, 8.37, 14.382], [6.82, 7.474, 5.31], [4.471, 4.163, 6.61]]}}, "structure_relaxed_by_dft": {"cubic_cell_side_angstrom": 14.442, "positions_angstrom": {"Ge": [[3.398, 6.793, 13.437], [1.466, 4.49, 0.427], [5.797, 5.341, 8.576], [10.238, 13.692, 5.254], [11.946, 10.245, 2.022], [9.225, 1.43, 4.15], [5.942, 11.832, 1.354], [9.298, 9.686, 11.462], [6.082, 3.856, 14.199], [3.145, 8.368, 7.539], [1.71, 9.944, 11.927], [10.672, 6.532, 1.548], [13.725, 1.939, 1.076], [0.99, 4.968, 6.243], [2.745, 12.958, 6.744], [8.462, 0.677, 8.89], [6.241, 12.338, 4.393], [0.065, 1.06, 11.081], [3.24, 7.328, 1.482], [11.7, 9.636, 10.634], [3.559, 13.027, 9.223], [7.289, 8.529, 10.217], [9.654, 4.126, 6.943], [3.191, 10.261, 4.086], [4.03, 6.977, 9.415], [11.946, 12.919, 9.709], [1.877, 3.294, 8.041], [9.274, 9.437, 14.002], [7.099, 4.219, 10.441], [5.09, 0.252, 12.191], [7.815, 5.899, 7.222], [8.54, 3.196, 0.881], [8.533, 9.4, 3.197], [4.67, 6.142, 4.908], [7.174, 0.104, 3.412], [0.021, 7.307, 8.956], [0.754, 8.111, 1.462], [2.421, 6.951, 5.661], [6.587, 12.523, 11.766], [7.241, 13.112, 7.796], [9.908, 6.343, 10.8], [3.508, 12.528, 0.978], [14.073, 11.862, 2.498], [14.028, 11.309, 6.961], [11.469, 13.213, 13.465], [11.0, 5.018, 3.838], [5.157, 1.724, 0.895], [0.148, 3.925, 4.136], [13.805, 0.867, 7.01], [11.735, 3.201, 1.966]], "Te": [[13.929, 5.666, 2.231], [12.663, 7.191, 10.835], [8.451, 4.256, 3.39], [1.437, 2.199, 2.574], [4.935, 9.114, 2.491], [9.253, 7.724, 8.482], [1.707, 10.686, 0.261], [1.26, 9.651, 8.892], [1.827, 5.59, 9.883], [4.512, 10.303, 6.362], [10.825, 0.136, 7.746], [7.291, 6.348, 12.019], [2.685, 12.486, 11.636], [11.676, 10.408, 8.079], [9.686, 3.828, 9.718], [9.555, 11.403, 1.336], [4.266, 5.119, 2.53], [11.063, 8.747, 4.031], [13.112, 11.253, 12.163], [10.585, 4.522, 14.107], [7.773, 2.173, 6.736], [0.057, 13.288, 8.845], [8.143, 7.542, 1.06], [1.003, 8.9, 4.471], [5.247, 14.069, 6.286], [1.933, 1.158, 6.163], [2.931, 0.565, 0.001], [10.242, 1.08, 1.455], [0.802, 6.948, 13.335], [4.417, 1.015, 9.736], [5.84, 11.43, 9.357], [3.777, 4.332, 12.637], [9.226, 12.32, 11.333], [2.645, 12.788, 3.528], [13.34, 6.503, 6.742], [4.232, 8.562, 11.562], [6.344, 10.499, 13.494], [11.841, 0.708, 11.557], [13.868, 13.794, 0.465], [14.234, 3.121, 13.214], [8.467, 11.6, 5.894], [13.739, 2.808, 9.073], [12.411, 2.594, 4.843], [7.108, 2.225, 12.224], [5.094, 1.74, 3.512], [12.768, 12.783, 4.839], [7.035, 14.256, 0.662], [11.887, 8.438, 14.438], [6.889, 7.498, 5.342], [4.599, 4.079, 6.588]]}}, "run_times": ["melt and quench on a learned NEP in LAMMPS, and an anneal on PET-MAD-S 1.6, 6 runs (100 atoms): 728 to 1,445 s each on 4 vCPUs (AMD EPYC, Intel Xeon).", "r²SCAN+rVV10 relaxation in VASP, 6 runs (100 atoms): 580 to 1,070 s each on 16 vCPUs (AMD EPYC, Intel Xeon).", "r²SCAN response to a field in VASP, 2 runs (100 atoms): 2,903 to 3,787 s each on 16 vCPUs (AMD EPYC).", "r²SCAN+rVV10 force constants in VASP, 2 runs (100 atoms): 477 to 485 s each on 16 vCPUs (AMD EPYC, Intel Xeon).", "r²SCAN+rVV10 elastic constants in VASP, 6 runs (100 atoms): 904 to 1,262 s each on 16 vCPUs (AMD EPYC).", "HSE06 levels in VASP, 4 runs (100 atoms): 164 to 262 s each on 16 vCPUs (AMD EPYC, Intel Xeon).", "r²SCAN optical spectrum in VASP, 4 runs (100 atoms): 359 to 683 s each on 16 vCPUs (AMD EPYC).", "r²SCAN response to a field in VASP, with no result, 2 runs: 55 to 147 s each on 16 vCPUs (AMD EPYC, Intel Xeon)."]}